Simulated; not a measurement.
{"formula": "Co6Ni5Ir", "space_group": "Cmmm", "property": "relaxed structure and formation energy", "method": {"name": "r²SCAN", "program": "dft", "known_error": "On magnetic metals in our tests, it missed measured formation enthalpies by 0.08 eV per atom and volumes by 2% on average. Its competing phases and elements may have used any of our builds. Put on one zero, their energies agreed within 0.13 meV per atom in nine of ten, but about one magnetic run in fifty ended in another state."}, "notes": ["A learned potential took the relaxation's first steps, and DFT finished it. No distortion of lower symmetry was looked for, except any that an order of spins or orbitals brings, so the crystal may be unstable against one.", "The values with spin–orbit coupling rest on a further run, with no atom moved and the spins started along c. All the others leave it out.", "The hull is built from a list of measured and predicted phases of these elements, in the same method. Most of those were relaxed by a learned potential and then loosely by DFT, which in a few left the potential's cell as it was.", "In our tests the cohesive energies of 22 transition metals missed by 0.4 eV per atom on average, and a compound carries its elements' errors in proportion.", "The states at the Fermi level are averaged over about 0.1 eV.", "A label such as Co1 counts that element's sites, in the structure's order.", "The formation energy is relative to ferromagnetic fcc Co (lower in r²SCAN than its usual form), ferromagnetic fcc Ni and fcc Ir.", "Our list of phases has no other structure of this formula, so none was compared.", "r²SCAN puts the magnetic metals Cr, Fe and Co too low in energy beside many of their compounds, so one that has been made can seem unstable, most of all where that element is among its competing phases. In our tests, the formation energies of CoSb, Co₂P, Zr₂Co, HfCo₂, FeGe, FeSi and Cr₃Si lay about 0.1 to 0.2 eV per atom above measured ones, but those of Pt's alloys with Cr or Fe (CrPt₃, FePt, FePt₃ and Fe₃Pt) lay about as far below.", "The magnetic orders were compared without spin–orbit coupling, which is strong on Ir, and can change which is lowest.", "r²SCAN can give a metal moments that are too large, or that the real one lacks, and can choose the wrong order."], "values": {"formation_energy_eV_per_atom": -0.001, "energy_above_hull_meV_per_atom": 21, "cohesive_energy_eV_per_atom": 4.9, "band_gap_eV": 0.0, "states_at_fermi_level_per_eV_per_atom": 0.78, "unenhanced_sommerfeld_coefficient_mJ_per_K2_per_mol_of_atoms": 1.85, "density_g_per_cm3": 10.52, "volume_Å3_per_atom": 11.04, "magnetic_order": "ferromagnetic", "kind_of_order_is_decided_in_this_method": true, "net_moment_μB_per_formula_unit": 15.69, "formation_energy_with_spin_orbit_eV_per_atom": -0.002, "band_gap_with_spin_orbit_eV": 0.0, "states_at_fermi_level_with_spin_orbit_per_eV_per_atom": 0.77, "dimensions_of_bonding": 3, "is_polar": false, "nearest_neighbours_Å": {"Ni–Ni": 2.4, "Co–Co": 2.44, "Co–Ni": 2.45, "Ni–Ir": 2.51}, "neighbours": {"Co1": "6 Ni (2 at 2.46, 2 at 2.51 and 2 at 2.55 Å), 4 Co at 2.49 Å and 2 Ir at 2.57 Å [cuboctahedron]", "Co2": "4 Co (2 at 2.44 and 2 at 2.49 Å), 7 Ni at 2.45 to 2.56 Å and 1 Ir at 2.53 Å [cuboctahedron]", "Ni1": "4 Ni at 2.47 Å and 8 Co (4 at 2.49 and 4 at 2.51 Å) [cuboctahedron]", "Ni2": "8 Co (2 at 2.45, 2 at 2.46 and 4 at 2.52 Å) and 4 Ni at 2.47 Å [cuboctahedron]", "Ni3": "2 Ni at 2.40 Å, 8 Co (2 at 2.46, 2 at 2.55 and 4 at 2.56 Å) and 2 Ir at 2.51 Å [cuboctahedron]", "Ir": "4 Ni at 2.51 Å and 8 Co (4 at 2.53 and 4 at 2.57 Å) [cuboctahedron]"}, "shortest_distances_of_other_pairs_Å": {"Ir–Ir": 3.56}, "lowest_mixture_of_other_formulas": [{"formula": "CoNi", "space_group": "Pmma", "share_of_atoms": 0.5, "formation_energy_eV_per_atom": -0.024, "structure_is_from": "our own calculations"}, {"formula": "Co3Ni", "space_group": "P6_3/mmc", "share_of_atoms": 0.333, "formation_energy_eV_per_atom": -0.021, "structure_is_from": "the Materials Project"}, {"formula": "NiIr", "space_group": "I4_1/amd", "share_of_atoms": 0.167, "formation_energy_eV_per_atom": -0.021, "structure_is_from": "Alexandria"}], "energy_above_that_mixture_meV_per_atom": 21}, "structure": {"cell": {"a": 3.564, "b": 10.273, "c": 7.235}, "sites": [["Co", "4k", 0, 0, 0.2445], ["Co", "8n", 0, 0.3312, 0.2461], ["Ni", "2b", 0.5, 0, 0], ["Ni", "4i", 0, 0.1667, 0], ["Ni", "4j", 0, 0.1715, 0.5], ["Ir", "2c", 0.5, 0, 0.5]], "relaxed_in": "r²SCAN", "before_relaxation": {"source": "a calculated one from the Alexandria database", "space_group": "Cmmm", "cell": {"a": 3.547, "b": 10.585, "c": 7.211}, "sites": [["Co", "4k", 0, 0, 0.2442], ["Co", "8n", 0, 0.3312, 0.2465], ["Ni", "2b", 0.5, 0, 0], ["Ni", "4i", 0, 0.1662, 0], ["Ni", "4j", 0, 0.17, 0.5], ["Ir", "2c", 0.5, 0, 0.5]]}}, "run_times": {"relaxation_and_ground_state": ["The learned potential PET-OMat, first guess at the structure, which DFT may not use (12 atoms): 9 s on 4 vCPUs (AMD EPYC).", "r²SCAN single point, 30 runs (12 atoms): from 21 s (240 k-points, light settings) to 1.9 min (240 k-points, spin-polarised, light settings) on 4 vCPUs (Intel Xeon), summing to 31 min.", "r²SCAN single point, 27 runs (spin-polarised): from 9 s (24 atoms, 120 k-points, light settings) to 2.0 min (24 atoms, 150 k-points, light settings) on 16 vCPUs, summing to 15 min.", "r²SCAN relaxation, 6 runs (spin-polarised): from 38 s (24 atoms, 162 k-points, 6 steps) to 74 s (24 atoms, 336 k-points, 5 steps) on 16 vCPUs, summing to 5.3 min.", "r²SCAN single point with band energies (12 atoms, 750 k-points, bands at 295 k-points, spin-polarised): 92 s on 16 vCPUs (Intel Xeon).", "r²SCAN single point with density of states (12 atoms, 144 k-points, 1,152-point k-mesh for the density of states, spin-polarised): 28 s on 16 vCPUs (Intel Xeon).", "r²SCAN+SOC single point with density of states (12 atoms, 144 k-points, 1,152-point k-mesh for the density of states): 1.7 min on 16 vCPUs (Intel Xeon).", "Together these used 8.5 vCPU-hours."]}}